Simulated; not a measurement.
{"defect": "a vacancy of O", "place": "6.3 Å from the electrode's outer plane at interface 2, in the monoclinic HfO₂", "stack": "monoclinic HfO₂(001) between TaC(001) electrodes", "series": ["A vacancy of O (3-fold in the interior), in a stack of monoclinic HfO₂(001) between TaC(001) electrodes, by its depth"], "model": "The clean cell has 310 atoms and an area of 132 Å², with sides of 11.5 and 11.6 Å. It repeats the electrode and the oxide with no vacuum, so it's a shorted capacitor with two interfaces, whose outer planes of metal are 19.3 Å apart. The electrode is 5 atomic planes of rock-salt TaC(001). It's strained by +1.8% and +0.5% in the plane, to fit the oxide, which has r²SCAN's lattice. The oxide has its exact formula, with no further oxygen for the electrode. From interface 1 to 2, its planes of 10 cations have 13, 17, 20, 20, 20, 18 and 12 O atoms before, between and after them. The electrode has drawn O outwards, so that the oxide's outer layers are rebuilt and have O vacancies of their own. The learned potential PET-MAD annealed its faces from 2200 K, with springs that kept the electrode whole and the layers from mixing. r²SCAN took the lowest of 2 such stacks, tried 14 local disturbances on it (none of the last round lowered it by over 0.06 eV), and relaxed its atoms and period. It is one model, and a real interface has many structures. ", "method": "Plane-wave PAW DFT, with waves that fade out about a cutoff of 510 eV and end at 561, a shifted 2×2×1 k-mesh and 0.2 eV of Gaussian smearing, extrapolated to none. The meta-GGA r²SCAN and the screened hybrid HSE06 each relaxed all the atoms, and the meta-GGA LAK is a single point on r²SCAN's structures. Each functional's last run had a search for lower electronic states, and a free spin unless a note says otherwise. A hybrid gives the oxide the widest gap of these, and is the least suited to the metal. The learned potential PET-MAD relaxed 8 starts at this site. r²SCAN relaxed 2 of the resulting forms and the unrelaxed site, and then the lowest with its ions moved as for a higher and a lower charge. HSE06 began from r²SCAN's lowest, from any near rival of another charge, from the unrelaxed site, and with those moves if a level lay near the Fermi level. Before r²SCAN's lowest form was chosen, another learned potential relaxed 64 distortions of the best so far, which gave no new form to try. The lattice is the clean stack's. Every formation energy includes r²SCAN's step to a 4×4×1 mesh, which is −0.00 eV. The oxide's band edges are its bulk's in the same functional, lined up by the potential at its inner atoms. The cell is neutral, so any charge on the defect comes from the electrodes, whose Fermi level sets it. Every value is for this cell's 7.5 × 10¹³ defects per cm², with no correction to a lone defect. Inside the oxide that density favours smaller charges, lowers a positive defect's levels and raises a negative one's. No value has vibrations or temperature.", "known_errors": "Against 10 measured barriers for electrons, in stacks with stoichiometric interfaces, HSE06 was 1.34 eV off on average (42% of their size), mostly too low. That failed our check, as it did no better between like cases than predicting no change. Against 8 measured barriers for electrons, in stacks with oxidised interfaces, HSE06 was 0.80 eV off on average (25% of their size), mostly too low. That failed our check, as it did no better between like cases than predicting no change. A defect's shift of the barrier had the measured sign in 9 of 9 cases in HSE06, as a median over sites, though 7 of those medians were under 0.1 eV. No formation energy or size of a shift was checked. Where this model's barriers differ from a real gate's, a defect inside the oxide can take another charge there, and its energy differs by about its charge times that. In r²SCAN, doubling the cell's area (at one k-point) lowered the formation energies of charged defects inside the oxide by 0.07 to 0.21 eV in HfO₂ (four cases, averaging 3.5% of their mean size) and by 0.4 to 0.5 eV in SiO₂ (three, 23%). It moved two in amorphous Al₂O₃ by −0.1 and +0.7 eV, the second of which had rebuilt the small cell's glass, and two at an interface by up to 0.06 eV. A harder search, from other random starts, agreed within 0.02 eV in 22 of 23 sampled cases, and lowered one O vacancy in a glass by 1.4 eV (23%). Both used only PET-MAD. Further starts from another learned potential lowered 5 of 50 cases by over 0.1 eV, by a median of 0.4 eV (19%) and up to 4.8, and the method says whether this case had those. No search annealed, so a lower form can still be missed, above all in a glass.", "conventions": "A formation energy exchanges atoms with O₂ molecules. Edges and peaks count from the Fermi level, and the near atoms' places from the defect, with z rising through the oxide from interface 1 to 2. The barrier runs from the Fermi level to the oxide's conduction edge, and HSE06's is for its own relaxed stack. The bands' shift fades towards a far electrode because the two are shorted. A peak is one in the density of Kohn–Sham states on the oxide's atoms near the defect, between −5 and +2.8 eV, and isn't a charge transition level. An orbital of both spins that lay wholly on those atoms would count as two states. The defect's charge state counts from the clean site, and is inferred from the count of electrons, the spin and the electrode's gain of Bader electrons, where those agree. Other charge states are given if they were found within 0.7 eV in r²SCAN, or 0.35 in HSE06. The electrode's gain is a tenth to four fifths of the charge, since the oxide's polarisation offsets part of it, and its outer layer can take part. The energy of moving this site's O atom elsewhere is the vacancy's formation energy plus that of the O in its new place, in a separate cell with r²SCAN's structure, so the two don't interact. A negative scavenging energy means that the electrode's interior would take it. An O that is added at the interface often takes another's site and pushes that one along it or into the oxide, so its energy depends on this model's structure.", "the_site_in_the_clean_stack_in_r²SCAN": [{"atom": "O256", "bonds_angstrom": ["Hf 1.96", "Hf 2.08", "Hf 2.15"], "bader_charge": -1.32}], "formation_energy_eV": {"HSE06": 6.21, "LAK": 6.4, "r²SCAN": 6.48}, "inferred_charge_state": {"HSE06": "0", "LAK": "0", "r²SCAN": "0"}, "scavenging_energies_eV": {"between the electrode's inner atoms": {"HSE06": 7.69, "LAK": 8.08, "r²SCAN": 7.69}, "in a vacancy of C that the electrode already has": {"HSE06": 3.92, "LAK": 3.74, "r²SCAN": 3.65}}, "moving_its_O_to_the_nearer_interface_eV": {"HSE06": 1.56, "LAK": 1.42, "r²SCAN": 1.59}, "agreement_of_the_functionals": {"formation_energy": "the same sign in all, with a spread of 0.27 eV, or 4% of its mean size"}, "relaxed_structure": {"HSE06": {"bonds_angstrom": {"Hf270": {"O280": 2.04, "O275": 2.08, "O290": 2.09, "O254": 2.15, "O250": 2.21, "Hf262": 3.69}, "Hf262": {"O271": 1.99, "O277": 2.04, "O241": 2.11, "O252": 2.16, "O282": 2.26, "O247": 2.29, "Hf270": 3.69}, "Hf236": {"O226": 2.03, "O241": 2.04, "O250": 2.09, "O221": 2.13, "O255": 2.23, "O220": 2.26}}, "distances_across_the_vacancy_angstrom": {"Hf262–Hf236": {"now": 3.35, "clean": 3.37}, "Hf270–Hf236": {"now": 3.31, "clean": 3.39}, "Hf270–Hf262": {"now": 3.69, "clean": 3.82}}, "largest_move_of_a_host_atom_angstrom": {"within 5 Å": 0.1, "beyond": 0.05}, "near_atoms_angstrom": {"Hf270": [1.6, 0.66], "Hf262": [-1.95, -0.3, 0.44], "Hf236": [0.39, -1.02, -1.84], "O241": [-1.58, -1.26, -1.41], "O250": [2.22, -0.89], "O226": [-0.01, 0.84, -2.53], "O290": [0.7, 0.5, 2.62], "O277": [-1.77, 1.26, 1.74], "O271": [-1.47, -2.03, 1.3], "O247": [-2.23, 1.59, -0.82], "O255": [-2.88, -0.63], "O275": [1.07, 2.6, 1.27], "O280": [2.48, -0.93, 1.65], "Hf231": [-0.92, 2.65, -2.13], "O254": [3.15, 1.68, -0.33], "O245": [0.82, 3.31, -1.31], "Hf265": [2.59, -2.56, 0.37], "O252": [-3.84, -0.59, -0.58], "O220": [1.9, -0.57, -3.47], "O282": [-3.51, -0.64, 2.03], "O221": [0.37, -2.65, -3.21]}}, "r²SCAN": {"bonds_angstrom": {"Hf270": {"O280": 2.04, "O275": 2.08, "O290": 2.09, "O254": 2.14, "O250": 2.21, "Hf262": 3.7}, "Hf262": {"O271": 1.99, "O277": 2.04, "O241": 2.12, "O252": 2.17, "O282": 2.25, "O247": 2.29, "Hf270": 3.7}, "Hf236": {"O226": 2.03, "O241": 2.04, "O250": 2.09, "O221": 2.12, "O255": 2.23, "O220": 2.26}}, "distances_across_the_vacancy_angstrom": {"Hf262–Hf236": {"now": 3.35, "clean": 3.37}, "Hf270–Hf236": {"now": 3.31, "clean": 3.39}, "Hf270–Hf262": {"now": 3.7, "clean": 3.82}}, "largest_move_of_a_host_atom_angstrom": {"within 5 Å": 0.11, "beyond": 0.05}}}, "electrons": {"HSE06": {"oxide_edges_nearest_the_defect_in_the_clean_stack_eV": {"valence": -4.67}, "those_edges_as_the_layer_of_defects_shifts_them_eV": {"valence": -4.67}, "peaks_that_it_adds_in_that_gap": [{"eV": -1.65, "state": "filled", "states_on_the_near_atoms": 1.8, "mostly_on": ["Hf270", "Hf262", "Hf236"]}], "bader_electrons_gained_by_the_electrode": 0.0, "bader_charges": {"Hf270": 1.93, "Hf262": 2.52, "Hf236": 2.55}, "their_changes_from_the_clean_stack": {"Hf270": -0.79, "Hf262": -0.23, "Hf236": -0.22}, "spin_on_the_near_atoms_muB": 0.0, "shift_of_the_oxide's_bands_eV_by_distance_from_that_interface": {"4 Å": -0.01, "8 Å": -0.01, "10 Å": 0.0, "13 Å": 0.0, "15 Å": 0.0}}, "LAK": {"oxide_edges_nearest_the_defect_in_the_clean_stack_eV": {"valence": -4.09}, "those_edges_as_the_layer_of_defects_shifts_them_eV": {"valence": -4.09}, "peaks_that_it_adds_in_that_gap": [{"eV": -1.52, "state": "filled", "states_on_the_near_atoms": 1.8, "mostly_on": ["Hf270", "Hf262", "Hf236"]}], "bader_electrons_gained_by_the_electrode": 0.0, "bader_charges": {"Hf270": 1.89, "Hf262": 2.53, "Hf236": 2.57}, "their_changes_from_the_clean_stack": {"Hf270": -0.83, "Hf262": -0.23, "Hf236": -0.21}, "spin_on_the_near_atoms_muB": 0.0, "shift_of_the_oxide's_bands_eV_by_distance_from_that_interface": {"4 Å": 0.0, "8 Å": 0.0, "10 Å": 0.0, "13 Å": 0.0, "15 Å": 0.0}}, "r²SCAN": {"oxide_edges_nearest_the_defect_in_the_clean_stack_eV": {"valence": -3.93}, "those_edges_as_the_layer_of_defects_shifts_them_eV": {"valence": -3.93}, "peaks_that_it_adds_in_that_gap": [{"eV": -1.34, "state": "filled", "states_on_the_near_atoms": 1.8, "mostly_on": ["Hf270", "Hf262", "Hf236"]}], "bader_electrons_gained_by_the_electrode": 0.0, "bader_charges": {"Hf270": 1.91, "Hf262": 2.47, "Hf236": 2.5}, "their_changes_from_the_clean_stack": {"Hf270": -0.76, "Hf262": -0.24, "Hf236": -0.23}, "spin_on_the_near_atoms_muB": 0.0, "shift_of_the_oxide's_bands_eV_by_distance_from_that_interface": {"4 Å": 0.0, "8 Å": 0.0, "10 Å": 0.0, "13 Å": 0.0, "15 Å": 0.0}}}, "run_times": ["search of the defect's forms with the learned potential PET-MAD, 5 runs (309 to 311 atoms): 128 to 635 s each on 16 vCPUs (AMD EPYC, Intel Xeon).", "relaxation with r²SCAN, 20 runs (309 to 311 atoms): 148 to 3,164 s each on 32 vCPUs (AMD EPYC, AMD EPYC 9755, Intel Xeon).", "single point with r²SCAN, 12 runs (309 to 311 atoms): 501 to 3,506 s each on 32 vCPUs (AMD EPYC, AMD EPYC 9755, Intel Xeon).", "relaxations with a learned potential, and not DFT, 5 runs (309 to 311 atoms): 8 to 14 s each on one shared H100.", "single point with HSE06, 6 runs (309 to 311 atoms): 294 to 329 s each on one H200.", "relaxation with HSE06 (310 atoms): 54 s on one H200.", "relaxation with HSE06, 3 runs (309 atoms): 69 to 141 s each on one H100.", "single point with HSE06 (309 atoms): 328 s on one H100.", "single point with LAK, 6 runs (309 to 311 atoms): 1,358 to 3,663 s each on 32 vCPUs (AMD EPYC, AMD EPYC 9755, Intel Xeon).", "survey of an interstitial's places with the learned potential PET-MAD, 2 runs (311 atoms): 122 to 357 s each on 16 vCPUs (AMD EPYC).", "single point with PBEsol, 5 runs (309 to 311 atoms): 833 to 1,355 s each on 32 vCPUs (AMD EPYC, Intel Xeon)."]}